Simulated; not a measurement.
{"formula": "CaSeO3", "space_group": "P2_1", "property": "orbital make-up of the electronic states", "method": {"name": "r²SCAN, with Löwdin's projections of the states", "program": "our DFT code", "known_error": "In our tests on 61 crystals, our DFT code and VASP agreed within 0.05 eV on a centre and 1 point on a share nine times in ten, but another choice of orbitals often changes a share by 10 to 60% of itself, and typically moves a centre by 0.1 eV, or by 0.3 for an early metal's d and 0.7 for a metal's p."}, "notes": ["Our DFT code projects the states on free atoms' orbitals, made orthogonal by Löwdin's method, and our own script averages over energy, so counts and shares are approximate.", "A shell's centre is the mean energy of the middle 80% of its filled states, over all its element's atoms, and its marks are the means around their 10% and 90% points. Its count includes its share of the bonds, so a formally empty shell has one too.", "What a shell has below the lowest energy that is counted, as in the 2s bands of N, O and F, is left out, so its count can be short.", "Energies are from the valence-band top, and states are counted down to −12 eV. A shell may have gaps between its marks, so its centre is a mean and needn't be a level. Weight in a distant band can pull a mark far out, and the centre too.", "The shares of the highest filled and the lowest empty state are means over any states that are degenerate with them. Those within 0.3 eV can differ, since a flatter band nearby can outweigh that state.", "The rest of the states lies in shells that aren't named, such as most elements' outer s, or in no orbital, as between the atoms. Most metals' empty p shells aren't projected on, so their neighbours' counts and shares take in part of that weight.", "The empty d shell of Ca is projected on for the shares, and not for the counts.", "The d shell of Ca is wide enough to take in part of the neighbours' states, so its weight in the filled states can be too high.", "These states are calculated without spin–orbit coupling, which would split Se 4p.", "The remaining notes are on the crystal's structure and ground state.", "The gap in r²SCAN is typically 20 to 30% too narrow, by our tests."], "caution": "The crystal's structure or ground state is in some doubt; see the notes after the results.", "values": {"filled_shells": {"Se 4p": {"electrons_per_atom": 2.1, "centre_eV": -4.74, "lower_mark_eV": -6.1, "upper_mark_eV": -1.3}, "O 2p": {"electrons_per_atom": 5.0, "centre_eV": -2.52, "lower_mark_eV": -5.7, "upper_mark_eV": -0.7}}, "shares_within_0.3_eV_of_the_valence_band_top_percent": {"O 2p": 72, "Se 4p": 12, "Ca 3d": 4, "the rest": 12}, "shares_within_0.3_eV_of_the_conduction_band_bottom_percent": {"Se 4p": 45, "O 2p": 21, "Ca 3d": 10, "the rest": 24}, "shares_of_the_highest_filled_state_percent": {"O 2p": 70, "Se 4p": 14, "Ca 3d": 3, "the rest": 13}, "shares_of_the_lowest_empty_state_percent": {"Se 4p": 45, "O 2p": 21, "Ca 3d": 10, "the rest": 24}}, "structure": {"cell": {"a": 8.577, "b": 5.586, "c": 11.194, "beta": 110.32}, "sites": [["Ca", "2a", 0.0029, 0, 0.1363], ["Ca", "2a", 0.0215, 0.051, 0.614], ["Ca", "2a", 0.2971, 0.0109, 0.9523], ["Se", "2a", 0.2277, 0.5137, 0.1637], ["Se", "2a", 0.2843, 0.0666, 0.4697], ["Se", "2a", 0.3206, 0.5651, 0.7674], ["O", "2a", 0.0564, 0.5747, 0.2012], ["O", "2a", 0.1604, 0.2817, 0.0579], ["O", "2a", 0.1643, 0.7565, 0.7657], ["O", "2a", 0.1661, 0.8385, 0.4928], ["O", "2a", 0.1779, 0.2916, 0.5104], ["O", "2a", 0.1987, 0.7396, 0.0552], ["O", "2a", 0.2285, 0.0867, 0.3106], ["O", "2a", 0.2318, 0.3095, 0.7995], ["O", "2a", 0.4565, 0.653, 0.9119]], "relaxed_in": "r²SCAN", "starting_structure": "a calculated one from the Alexandria database"}, "ground_state": {"method": "r²SCAN", "program": "our DFT code", "energy_above_hull_meV_per_atom": 14, "magnetic_order": "none"}, "notes_on_the_results": {"notes": ["The remaining notes are on the crystal's structure and ground state.", "The crystal lies 14 meV per atom above another structure of this formula, one from the Materials Project in space group P2_1/c."]}, "run_times": {"this_property": ["Our DFT code, r²SCAN single point with density of states, 2 runs (30 atoms, 45 k-points, 420-point k-mesh for the density of states): 2.5 to 2.7 min each on 16 vCPUs (AMD EPYC).", "Of these, the runs added for the analysis of the shells (methods run: r²SCAN) used 43 vCPU-minutes.", "Of these, the runs added for the analysis of the band edges (methods run: r²SCAN) used 41 vCPU-minutes.", "A calculation may also rest on runs that weren't added for it."]}}